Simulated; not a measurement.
{"formula": "HfTa3Mn8", "space_group": "P3m1", "property": "electric field gradients and quadrupole couplings", "method": {"name": "r²SCAN", "program": "dft", "known_error": "In our tests on 74 crystals, none a known magnet or with a U, 83 quadrupole couplings lay typically 10% from the measured ones, but small ones can be far off, and in four salts with nearly degenerate d orbitals Fe's Mössbauer splittings were mostly 1.6 to 3 times too large."}, "notes": ["The gradients are for atoms at rest. Vzz is the tensor's principal value of largest size. A coupling is the size of eQVzz/h, for the isotope's tabulated quadrupole moment Q (Stone, IAEA, INDC(NDS)-0833, 2021). A site's number counts its element's sites in the structure's order.", "Spin–orbit coupling is left out, which can move the gradients at and beside Hf and Ta. In our tests it moved some heavy elements' by next to nothing, and Bi's in Bi₂Se₃ by over half.", "The remaining notes are on the crystal's structure and ground state.", "r²SCAN can give a metal moments that are too large, or that the real one lacks, and can choose the wrong order."], "caution": "Some of these results are doubtful; see the notes after them.", "structure": {"cell": {"a": 4.984, "c": 8.115}, "sites": [["Hf", "1a", 0, 0, 0], ["Ta", "1a", 0, 0, 0.3771], ["Ta", "1b", "1/3", "2/3", 0.5022], ["Ta", "1b", "1/3", "2/3", 0.8655], ["Mn", "1c", "2/3", "1/3", 0.4389], ["Mn", "1c", "2/3", "1/3", 0.9335], ["Mn", "3d", 0.4957, 0.5043, 0.1893], ["Mn", "3d", 0.8381, 0.1619, 0.6842]], "relaxed_in": "r²SCAN", "starting_structure": "a guess, made by putting other elements into another crystal's structure, and relaxing or resizing it with learned potentials"}, "values": {"sites": {"Hf": {"Vzz_1e21_V_per_m2": -7.65, "asymmetry": 0.81, "isotope": "177Hf", "quadrupole_coupling_size_MHz": 623, "highest_NQR_line_MHz": 124}, "Ta1": {"Vzz_1e21_V_per_m2": -8.75, "asymmetry": 0.08, "isotope": "181Ta", "quadrupole_coupling_size_MHz": 671, "highest_NQR_line_MHz": 144}, "Ta2": {"Vzz_1e21_V_per_m2": 5.21, "asymmetry": 0.66, "isotope": "181Ta", "quadrupole_coupling_size_MHz": 399, "highest_NQR_line_MHz": 81.5}, "Ta3": {"Vzz_1e21_V_per_m2": 4.97, "asymmetry": 0.44, "isotope": "181Ta", "quadrupole_coupling_size_MHz": 381, "highest_NQR_line_MHz": 80.0}, "Mn1": {"Vzz_1e21_V_per_m2": -1.36, "asymmetry": 0.81, "Vzz_axis": "at 72° to its shortest bond (to Mn)", "isotope": "55Mn", "quadrupole_coupling_size_MHz": 10.9, "highest_NQR_line_MHz": 2.97}, "Mn2": {"Vzz_1e21_V_per_m2": 2.16, "asymmetry": 0.98, "isotope": "55Mn", "quadrupole_coupling_size_MHz": 17.3, "highest_NQR_line_MHz": 4.58}, "Mn3": {"Vzz_1e21_V_per_m2": 2.44, "asymmetry": 0.24, "Vzz_axis": "at right angles to c", "isotope": "55Mn", "quadrupole_coupling_size_MHz": 19.4, "highest_NQR_line_MHz": 5.76}, "Mn4": {"Vzz_1e21_V_per_m2": -1.21, "asymmetry": 0.72, "isotope": "55Mn", "quadrupole_coupling_size_MHz": 9.69, "highest_NQR_line_MHz": 2.68}}}, "ground_state": {"method": "r²SCAN", "program": "dft", "energy_above_hull_meV_per_atom": 36, "magnetic_order": "ferrimagnetic", "kind_of_order_is_decided_in_this_method": false}, "notes_on_the_results": {"notes": ["By Löwdin's projections, Mn1's d orbitals hold 5.73 electrons, and dxy + dx²−y² − (dxz + dyz)/2 − dz² is −0.06, with z along the axis of Vzz; Mn2's d orbitals hold 5.72 electrons, and dxy + dx²−y² − (dxz + dyz)/2 − dz² is +0.07, with z along the axis of Vzz; Mn3's d orbitals hold 5.75 electrons, and dxy + dx²−y² − (dxz + dyz)/2 − dz² is +0.10, with z along the axis of Vzz. These counts move charge from anions to cations, so they compare only between sites with like neighbours, and to about 0.03 electron. A positive imbalance makes Vzz more positive, but uneven p orbitals, which aren't counted, often outweigh it.", "At Hf, Ta1, Ta2 and Ta3, a coarser mesh of k-points may change the gradient by up to a quarter, or by 0.04 × 10²¹ V/m² where it is small.", "The gradients are those of the magnetic state, whose order, uneven filling of the orbitals or slight distortion can give a site a gradient or an asymmetry that the structure's symmetry forbids. Where it makes a site's atoms differ, the largest is given. Vzz runs from −1.21 to +2.44 at Mn3 and from −1.21 to −1.17 at Mn4. An NQR line leaves out the hyperfine field of that order, which would split it.", "Where the asymmetry is near 1, Vzz's sign and axis say little.", "The remaining notes are on the crystal's structure and ground state.", "The magnetic order is undecided, since the runs disagree on how the lowest states rank.", "In its magnetic order, a distortion strains the crystal by up to 0.9% and shifts atoms by up to 0.08 Å, which is averaged out in the structure that is given."]}, "run_times": {"this_property": ["r²SCAN single point with electric field gradients, 2 runs (12 atoms, spin-polarised): 86 s (480 k-points) and 4.7 min (1,080 k-points) on 16 vCPUs.", "r²SCAN single point (12 atoms, 480 k-points, spin-polarised): 1.9 min on 16 vCPUs (AMD EPYC).", "Together these used 2.1 vCPU-hours."]}}